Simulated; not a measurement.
{"formula": "CaAg2Te2", "space_group": "P-3m1", "property": "Seebeck coefficient against doping and temperature", "of": {"carriers": "holes"}, "method": {"name": "Boltzmann equation at a constant relaxation time, on HSE06's bands with spin–orbit coupling, as our own script fitted them to its levels and r²SCAN's", "program": "The DFT code and BoltzTraP2 26.3.1", "known_error": "In our only tests with gaps over 1 eV in r²SCAN, on three oxides and TiCoSb, whose gaps reach 2.2 eV, it fell short of all 14 measured coefficients, typically by a third."}, "notes": ["BoltzTraP2 interpolated the bands from 86 k-points that symmetry leaves distinct, and misses further points near the edges by about 1 meV.", "Each mass is that of one parabolic band with as many holes and the same conductivity or Seebeck coefficient.", "The values without an axis are for grains of all orientations side by side.", "While one sign of carrier conducts, the coefficient depends on how the relaxation time changes with energy, and not on its length. The second set of values has scattering in proportion to the density of states, which in doped crystals missed measurements by more, nearly always falling short, and sometimes had the wrong sign.", "Doping only moves the Fermi level in the static crystal's bands, which is crude at 10²¹ per cm³. Phonon drag and polarons are left out, and whether the crystal can be so doped or so heated isn't calculated.", "The remaining notes are on the crystal's structure and ground state.", "r²SCAN+rVV10 puts Cu's and Ag's filled d levels too high, so such a compound's gap is typically 0.6 to 1.1 eV too narrow, and can close.", "With spin–orbit coupling a gap in r²SCAN+rVV10 is usually too narrow, so it needn't be nearer the real one than the gap without."], "caution": "Some of these results are doubtful; see the notes after them.", "structure": {"cell": {"a": 4.551, "c": 7.538}, "sites": [["Ag", "2d", "1/3", "2/3", 0.392], ["Ca", "1a", 0, 0, 0], ["Te", "2d", "1/3", "2/3", 0.7676]], "relaxed_in": "r²SCAN+rVV10", "starting_structure": "a calculated one from the Alexandria database"}, "values": {"net_doping_per_cm3": [1e+18, 1e+19, 1e+20, 1e+21], "seebeck_coefficient_microvolt_per_K": {"300 K": [358, 186, 109, 29], "600 K": [522, 332, 181, 57], "900 K": [607, 412, 232, 83]}, "seebeck_coefficient_with_scattering_by_density_of_states_microvolt_per_K": {"300 K": [272, 93, 34, 12], "600 K": [396, 206, 85, 27], "900 K": [484, 291, 136, 41]}, "seebeck_coefficient_by_axis_microvolt_per_K": {"a": {"300 K": [343, 167, 92, 31], "600 K": [497, 308, 169, 60], "900 K": [592, 398, 226, 86]}, "c": {"300 K": [426, 256, 134, 26], "600 K": [577, 382, 198, 52], "900 K": [632, 434, 240, 78]}}, "conductivity_over_relaxation_time_1e18_per_ohm_m_s": {"300 K": [0.073, 0.64, 4.3, 41], "600 K": [0.052, 0.5, 4.4, 40], "900 K": [0.046, 0.46, 4.3, 39]}, "conductivity_over_relaxation_time_by_axis_1e18_per_ohm_m_s": {"a": {"300 K": [0.09, 0.76, 3.9, 36], "600 K": [0.053, 0.51, 3.9, 36], "900 K": [0.043, 0.42, 3.9, 35]}, "c": {"300 K": [0.039, 0.4, 5.2, 50], "600 K": [0.048, 0.49, 5.4, 49], "900 K": [0.052, 0.52, 5.3, 48]}}, "undoped_seebeck_coefficient_microvolt_per_K": {"900 K": -477}, "undoped_seebeck_coefficient_with_scattering_by_density_of_states_microvolt_per_K": {"900 K": -842}, "undoped_seebeck_coefficient_by_axis_microvolt_per_K": {"a": {"900 K": -431}, "c": {"900 K": -538}}, "undoped_conductivity_over_relaxation_time_1e18_per_ohm_m_s": {"900 K": 0.00019}, "undoped_conductivity_over_relaxation_time_by_axis_1e18_per_ohm_m_s": {"a": {"900 K": 0.00016}, "c": {"900 K": 0.00024}}, "undoped_carriers_of_each_sign_per_cm3": {"900 K": 990000000000000.0}, "fermi_level_below_the_valence_band_top_eV": {"300 K": [-0.04, 0.03, 0.14, 0.43], "600 K": [-0.16, -0.04, 0.11, 0.42], "900 K": [-0.32, -0.13, 0.07, 0.41]}, "conductivity_mass_in_electron_masses": {"300 K": [0.39, 0.44, 0.65, 0.69], "600 K": [0.55, 0.56, 0.64, 0.7], "900 K": [0.61, 0.62, 0.65, 0.72]}, "seebeck_mass_in_electron_masses": {"300 K": [0.35, 0.39, 0.86, 0.96], "600 K": [0.62, 0.66, 0.87, 0.96], "900 K": [0.81, 0.82, 0.9, 0.96]}, "highest_power_factor_over_relaxation_time_1e10_W_per_m_K2_s": {"300 K": 6.0, "600 K": 17, "900 K": 31}, "doping_at_that_power_factor_per_cm3": {"300 K": 2e+20, "600 K": 3e+20, "900 K": 4e+20}, "seebeck_coefficient_at_that_power_factor_microvolt_per_K": {"300 K": 86, "600 K": 120, "900 K": 134}, "with_a_coefficient_of_at_least_100_microvolt_per_K": {"highest_power_factor_over_relaxation_time_1e10_W_per_m_K2_s": {"300 K": 5.7}, "doping_at_that_power_factor_per_cm3": {"300 K": 1e+20}, "seebeck_coefficient_at_that_power_factor_microvolt_per_K": {"300 K": 101}}, "gap_of_these_bands_eV": 1.56}, "ground_state": {"method": "r²SCAN+rVV10", "program": "dft", "energy_above_hull_meV_per_atom": 23, "magnetic_order": "none"}, "notes_on_the_results": {"notes": ["The bands are r²SCAN's, corrected by a fit to HSE06's own levels at 49 k-points. Near the edges the fit misses a point that is left out of it by about 1 meV, on average.", "The bands have a gap of 1.56 eV, against a gap of 1.27 eV in r²SCAN with spin–orbit coupling.", "Within 0.3 eV of their top, the valence bands have maxima at Γ (one valley) and at Γ (one valley, 0.15 eV lower).", "The undoped values hang on the gap, and the coefficient above all on the assumption that electrons and holes have the same relaxation time. At 900 K they hold only for a perfect crystal, since a real one's defects can outnumber so few carriers. At 900 K the coefficient can be tens of μV/K off, since the sums count no state over 18 kT from the Fermi level. At 300 and 600 K the gap is too wide for the sums to give them.", "The highest power factor is sought among the dopings of 10¹⁷ to 10²¹ per cm³ that give the coefficient the carriers' own sign, and leave the Fermi level within 0.5 eV of the gap. At 300 K its coefficient is under 100 μV/K in size, so the carriers' own conduction of heat would leave a poor thermoelectric."]}, "run_times": {"this_property": ["r²SCAN single point, 2 runs (5 atoms): 5 s (75 k-points) and 7 s (320 k-points) on 4 vCPUs (AMD EPYC).", "r²SCAN single point with band energies, 2 runs (5 atoms, 75 k-points): 6 s (bands at 7 k-points) and 9 s (bands at 68 k-points) on 4 vCPUs (AMD EPYC).", "r²SCAN+SOC single point with band energies, 4 runs (5 atoms, 75 k-points): from 10 s (bands at 4 k-points) to 21 s (bands at 40 k-points) on 4 vCPUs (AMD EPYC), summing to 54 s.", "r²SCAN+SOC single point with band energies (5 atoms, 75 k-points, bands at 51 k-points): 12 s on 16 vCPUs (AMD EPYC).", "Gaussian-process model of a hybrid's correction to the bands, 3 runs: 1 s each on 4 vCPUs (Intel Xeon), summing to 3 s.", "HSE06+SOC single point with band energies, 2 runs (5 atoms, 36 k-points, light settings): 74 s (bands at 23 k-points) and 1.7 min (bands at 19 k-points) on 16 vCPUs (AMD EPYC).", "BoltzTraP2, band interpolation and Boltzmann transport (5 atoms, 5 bands, 86 irreducible k-points): 11 s on 4 vCPUs (Intel Xeon).", "BoltzTraP2, band interpolation and search for valleys (5 atoms, 5 bands, 86 irreducible k-points): 9 s on 4 vCPUs (Intel Xeon).", "Together these used 58 vCPU-minutes."]}}